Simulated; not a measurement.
{"formula": "C13H15NO", "space_group": "P-1", "property": "relaxed structure and formation energy", "method": {"name": "r²SCAN+rVV10", "program": "dft", "known_error": "On molecular and organic crystals with hydrogen in our tests, none with a Hubbard U, it put 14 formation energies 0.1 eV per atom below their measured enthalpies, and made volumes 5% too small, on average. Its competing phases and elements may have used any of our builds. Put on one zero, their energies agreed within 0.13 meV per atom in nine of ten, but about one magnetic run in fifty ended in another state."}, "notes": ["The hull is built from a list of measured and predicted phases of these elements, in the same method. Most of those were relaxed by a learned potential and then loosely by DFT, which in a few left the potential's cell as it was.", "The formation energy leaves out zero-point energy, which matters with so much hydrogen, and in our tests those of compounds rich in N–H bonds lay 0.06 to 0.19 eV per atom below their measured enthalpies.", "The cohesive energy is relative to free atoms, and not to free molecules.", "An organic compound can lie far above the hull and still keep, since its bonds change only over high barriers.", "The groups are judged by their atoms' distances, and leave out bonds to metals.", "A label such as C1 counts that element's sites, in the structure's order.", "The formation energy is relative to graphite, H₂ molecules, O₂ molecules and N₂ molecules.", "Our list of phases has no other structure of this formula, so none was compared.", "In a crystal of molecules, the gap in r²SCAN+rVV10 was typically 35 to 45% narrower than by G₀W₀ in our tests."], "structure": {"cell": {"a": 7.894, "b": 8.657, "c": 8.614, "alpha": 69.19, "beta": 76.76, "gamma": 64.59}, "sites": [["C", "2i", 0.0052, 0.2965, 0.4213], ["C", "2i", -0.0018, 0.1927, 0.0421], ["C", "2i", 0.0201, 0.4201, 0.7789], ["C", "2i", 0.0878, 0.6934, 0.1222], ["C", "2i", 0.0908, 0.4134, 0.315], ["C", "2i", 0.1156, 0.1166, 0.5313], ["C", "2i", 0.1901, 0.6451, 0.5794], ["C", "2i", 0.2116, 0.3646, 0.7837], ["C", "2i", 0.2111, 0.1058, 0.0198], ["C", "2i", 0.2883, 0.5528, 0.1182], ["C", "2i", 0.2938, 0.4003, 0.2826], ["C", "2i", 0.2994, 0.4798, 0.681], ["C", "2i", 0.4498, 0.2224, 0.2715], ["H", "2i", 0.0223, 0.052, 0.6132], ["H", "2i", 0.0341, 0.723, 0.8767], ["H", "2i", 0.055, 0.9126, 0.8891], ["H", "2i", 0.0804, 0.7811, 0.1918], ["H", "2i", 0.2134, 0.0285, 0.4576], ["H", "2i", 0.2, 0.1277, 0.6085], ["H", "2i", 0.2597, 0.7331, 0.4975], ["H", "2i", 0.3114, 0.5, 0.0134], ["H", "2i", 0.3191, 0.4356, 0.3833], ["H", "2i", 0.3956, 0.606, 0.1027], ["H", "2i", 0.4251, 0.1747, 0.1804], ["H", "2i", 0.4497, 0.442, 0.6788], ["H", "2i", 0.4154, 0.7613, 0.7676], ["H", "2i", 0.4487, 0.1405, 0.8873], ["H", "2i", 0.4638, 0.1189, 0.3911], ["O", "2i", 0.2988, 0.9606, 0.1173], ["N", "2i", 0.3035, 0.196, 0.8931]], "relaxed_in": "r²SCAN+rVV10", "before_relaxation": {"source": "a measured one from the Crystallography Open Database", "space_group": "P-1", "cell": {"a": 8.094, "b": 8.929, "c": 8.99, "alpha": 67.86, "beta": 76.21, "gamma": 63.29}, "sites": [["C", "2i", 0.0014, 0.3041, 0.419], ["C", "2i", 0.0024, 0.2018, 0.042], ["C", "2i", 0.0238, 0.4198, 0.7804], ["C", "2i", 0.0821, 0.6893, 0.1194], ["C", "2i", 0.0848, 0.4168, 0.314], ["C", "2i", 0.1098, 0.127, 0.5316], ["C", "2i", 0.1905, 0.635, 0.5834], ["C", "2i", 0.2115, 0.3628, 0.787], ["C", "2i", 0.2129, 0.1106, 0.0196], ["C", "2i", 0.2806, 0.549, 0.1194], ["C", "2i", 0.2856, 0.4012, 0.2827], ["C", "2i", 0.2985, 0.4729, 0.6845], ["C", "2i", 0.4381, 0.2244, 0.2762], ["H", "2i", 0, 0.074, 0.618], ["H", "2i", 0.026, 0.71, 0.887], ["H", "2i", 0.052, 0.892, 0.894], ["H", "2i", 0.058, 0.778, 0.185], ["H", "2i", 0.19, 0.045, 0.475], ["H", "2i", 0.202, 0.134, 0.588], ["H", "2i", 0.255, 0.721, 0.504], ["H", "2i", 0.302, 0.496, 0.025], ["H", "2i", 0.306, 0.426, 0.377], ["H", "2i", 0.378, 0.598, 0.107], ["H", "2i", 0.398, 0.174, 0.199], ["H", "2i", 0.442, 0.427, 0.692], ["H", "2i", 0.451, 0.755, 0.751], ["H", "2i", 0.461, 0.127, 0.891], ["H", "2i", 0.47, 0.135, 0.381], ["O", "2i", 0.298, 0.9664, 0.1148], ["N", "2i", 0.3033, 0.1961, 0.897]]}}, "values": {"formation_energy_eV_per_atom": -0.161, "energy_above_hull_meV_per_atom": 104, "cohesive_energy_eV_per_atom": 4.92, "band_gap_eV": 3.72, "gap_is_direct": false, "least_direct_gap_eV": 3.78, "density_g_per_cm3": 1.35, "volume_Å3_per_atom": 8.25, "magnetic_order": "none", "covalent_groups_of_non_metals_per_formula_unit": {"C13H15NO": 1}, "dimensions_of_bonding": 0, "is_polar": false, "nearest_neighbours_Å": {"H–N": 1.03, "C–H": 1.09, "C–O": 1.24, "C–C": 1.38}, "neighbours": {"C1, C3 and C5": "3 C at 1.38 to 1.52 Å", "C2 and C10": "2 H at 1.09 to 1.10 Å (107 to 108° apart) and 2 C at 1.52 to 1.55 Å (C–C–C 105 to 113°)", "C4 and C11": "1 H at 1.10 Å and 3 C at 1.49 to 1.55 Å", "C6 and C13": "3 H at 1.09 Å and 1 C at 1.50 to 1.52 Å", "C7 and C12": "1 H at 1.09 Å and 2 C at 1.39 to 1.40 Å (C–C–C 119 to 123°)", "C8": "2 C at 1.38 and 1.39 Å and 1 N at 1.40 Å", "C9": "1 O at 1.24 Å, 1 N at 1.36 Å and 1 C at 1.52 Å", "H1, H2, H3, H4, H5, H6, H7, H8, H9, H10, H11, H12, H13 and H15": "1 C at 1.09 to 1.10 Å", "H14": "1 N at 1.03 Å, facing 1 O at 1.80 Å (N–H···O 178°)", "O": "1 C at 1.24 Å", "N": "1 H at 1.03 Å and 2 C at 1.36 and 1.40 Å (C–N–C 123°)"}, "lowest_mixture_of_other_formulas": [{"formula": "CH4", "space_group": "I-43m", "share_of_atoms": 0.417, "formation_energy_eV_per_atom": -0.258, "structure_is_from": "the Materials Project"}, {"formula": "C", "share_of_atoms": 0.35}, {"formula": "NH3·H2O", "space_group": "Pbca", "share_of_atoms": 0.233, "formation_energy_eV_per_atom": -0.675}], "energy_above_that_mixture_meV_per_atom": 104}, "measured": ["Measured at an unlisted temperature: a = 8.094 Å, b = 8.929 Å, c = 8.990 Å, α = 67.86°, β = 76.21° and γ = 63.29° (Sekar et al., Acta Crystallographica C, 1993; COD 2002067). The relaxed volume is 7.6% smaller. In the measured cell, the relaxed fractional coordinates put every atom but H within 0.11 Å of its measured place, and every H within 0.29 Å. A measured place of H is often rough, above all where it was found with X-rays, which hardly see H and put it too near the atom that it is bonded to."], "notes_on_the_results": {"notes": ["DFT reaches this structure both by itself and after a learned potential has taken the relaxation's first steps. No distortion of lower symmetry was looked for, except any that an order of spins or orbitals brings, so the crystal may be unstable against one.", "Its volume ends 8% smaller than in the measured structure from which it began. The calculation leaves out thermal and zero-point expansion.", "The strongest bonds, judged by their lengths, form separate C₁₃H₁₅ON groups, and the shortest contact between those is H–O at 1.80 Å. Between atoms other than H it is O–N at 2.83 Å.", "No moments survive from a start with parallel spins.", "The band gap is indirect, from a point near k = (0.43, 0.23, 0.36) to the zone-boundary point k = (0.5, 0.5, 0). The least direct gap lies at the zone-boundary point k = (0.5, 0.5, 0). Here k is in the reciprocal axes of the conventional cell."]}, "run_times": {"relaxation_and_ground_state": ["The learned potential PET-MAD, first guess at the structure, which DFT may not use (60 atoms): 22 s on 4 vCPUs (Intel Xeon).", "r²SCAN+rVV10 single point, 2 runs (60 atoms, 3×3×3 k-mesh, spin-polarised): 13 to 30 s each on 16 vCPUs (Intel Xeon).", "r²SCAN+rVV10 relaxation, 5 runs (60 atoms): from 11 s (12 k-points, 9 steps) to 35 s (3×3×3 k-mesh, 13 steps) on 16 vCPUs (Intel Xeon), summing to 95 s.", "r²SCAN+rVV10 single point with band energies, 3 runs (60 atoms, 3×3×3 k-mesh): from 9 s (bands at 15 k-points) to 26 s (bands at 52 k-points) on 16 vCPUs (Intel Xeon), summing to 60 s.", "Together these used 54 vCPU-minutes."]}}